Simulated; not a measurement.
{"formula": "Ba2Bi2O7", "space_group": "Imma", "property": "point defect", "of": {"defect": "interstitial H"}, "method": {"name": "r²SCAN supercell at one k-point, searched from several starting structures in PBEsol, relaxed in VASP, given its energies by single points in our DFT code, corrected for its size, and set against HSE06's band edges", "program": "VASP 6.6.1 for the supercells' structures, with our DFT code for their energies, our DFT code for the band edges and the permittivity, and pydefect 0.10.1 for the correction", "known_error": "Hydrogen's levels were 0.07 eV from measured ones on average in eight semiconductors; formation energies were 0.5 eV off for Schottky and Frenkel pairs, nearly all in halides, and a like calculation of neutral oxygen vacancies was 0.8 eV off. All those tests but the oxygen vacancies' had VASP's energies for the supercells, and not our DFT code's. The cells weren't relaxed again in our DFT code, which would usually change the energies only slightly."}, "notes": ["Charges from +1 to −1 were calculated, in a supercell of 88 atoms whose images lie 11.4 Å apart. There, at one mean-value k-point, away from Γ, VASP relaxed ten defect structures with PBEsol, and then, with r²SCAN, the best at each charge that the defect held. A relaxation stops, often at its first step in the second functional, once it is predicted to gain under 4 meV more in the first or 8 meV in the second, and that gain is counted. One that runs out of steps may have up to 50 meV left. The size correction (after Kumagai and Oba) uses a static permittivity of 16.5 to 19.4 by axis.", "Only its likeliest places were calculated, so a lower one may have been missed. Only the nearest neighbours are listed, so longer bonds may be left out."], "structure": {"cell": {"a": 8.011, "b": 11.038, "c": 8.175}, "sites": [["Ba", "4a", 0, 0, 0], ["Ba", "4c", 0.25, 0.25, 0.25], ["Bi", "4b", 0, 0, 0.5], ["Bi", "4d", 0.25, 0.25, 0.75], ["O", "4e", 0, 0.25, 0.8512], ["O", "8h", 0, 0.0915, 0.2851], ["O", "16j", 0.204, 0.1192, 0.5673]], "relaxed_in": "r²SCAN", "starting_structure": "a guess, made by putting other elements into another crystal's structure, and relaxing or resizing it with learned potentials"}, "values": {"host_band_gap_eV": 1.43, "stable_charges": [1, 0], "transition_levels": [{"charges": "+1/0", "above_valence_band_eV": 1.42, "below_conduction_band_eV": 0.01, "kind": "shallow donor"}], "formation_energy_with_fermi_level_at_valence_band_top_eV": {"+1": -1.33, "0": 0.1}, "formation_energy_with_fermi_level_in_mid_gap_eV": -0.61, "growth_for_these_energies": {"chemical_potentials_from_elements_at_0_K_eV": {"H": -1.5}, "in_equilibrium_with": ["solid BaBiO₃ from the Materials Project", "solid Bi₄O₇ from the Materials Project", "solid Ba(OH)₂·3H₂O from the Materials Project"]}}, "ground_state": {"method": "r²SCAN", "program": "our DFT code", "energy_above_hull_meV_per_atom": 0, "magnetic_order": "none"}, "notes_on_the_results": {"notes": ["Aligned by the mean electrostatic potential, HSE06's valence-band top lies 0.79 eV below r²SCAN's, and its conduction-band bottom 0.14 eV above r²SCAN's, whose gap is 0.50 eV with the supercell's settings. These values leave out spin–orbit coupling, which widens the ground state's gap by 0.03 eV. Unless it is said below, a deep level stays put while those edges move, so its depth changes by that edge's shift.", "The formation energies and levels are from single points in our DFT code with r²SCAN, at the same k-point, on the structures that VASP relaxed: the perfect cell's and the defect's at a charge of +1. The elements' energies are our DFT code's too, as the chemical potentials are. The structures, the spins, the orbitals that decide which states count and the band masses are VASP's. So are r²SCAN's own gap and band edges above.", "The level (+1/0) is shallow: no deeper state of its electron was found by a search that began in PBEsol, and a hydrogen-like model with a calculated band mass of 0.32 free-electron masses binds it by roughly 0.013 eV.", "At a charge of +1, it has 1 O at 0.99 Å.", "By these energies the crystal can't form from O₂ at 1000 K and 1 bar (−1.10 eV for O), so the growth that needs the least of that gas is taken, whether or not it is the best. From H₂ gas at 1000 K and 1 bar, whatever else that would form, H⁺ costs −2.11 eV with the Fermi level at the valence-band top.", "Steam and hydrogen's other gaseous compounds are counted only as solids at 0 K, so in a crystal that hydrogen reduces easily the true formation energy is higher. With the Fermi level less than 1.33 eV above the valence-band top its energy is below zero, so it would form until it had pushed the Fermi level back.", "The remaining notes are on the crystal's structure and ground state.", "At its size, the gap in r²SCAN is typically 20 to 40% too narrow, by our tests, and can be under half the real one."]}, "run_times": {"this_property": ["Our DFT code, r²SCAN single point (22 atoms, 3×3×3 k-mesh): 15 s on 4 vCPUs (AMD EPYC).", "Our DFT code, HSE06 single point with band energies (22 atoms, 48 k-points, bands at 3 k-points): 19 min on 16 vCPUs (AMD EPYC).", "Our DFT code, r²SCAN single point with band energies (22 atoms, 4×4×4 k-mesh, bands at 4 k-points): 18 s on 4 vCPUs (AMD EPYC).", "Our DFT code, r²SCAN DFPT Γ-point phonons, permittivity and Born charges with their ground state (22 atoms, 4×4×4 k-mesh, further k-points of its own for the field's response): 2.5 min on 16 vCPUs (AMD EPYC).", "pydefect, finite-size charge corrections, 10 runs: 2 to 4 s each on 4 vCPUs, summing to 31 s.", "Our DFT code, r²SCAN single point, 2 runs (1 k-point): 46 s (89 atoms, charged cell) and 98 s (88 atoms) on 4 vCPUs (Intel Xeon).", "Its runs, timed or not, include those on the perfect crystal, and any on an element, but not those behind its hull of competing phases."]}}